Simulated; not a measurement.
{"formula": "YCuOSe", "space_group": "P4/nmm", "property": "dielectric response", "method": {"name": "r²SCAN perturbation theory, at 0 K", "program": "dft"}, "notes": ["Our six compounds of Cu had electronic permittivities 15 to 38% too high.", "The indices and the reflectance, at normal incidence, hold well below the gap and above the vibrations, and the polarisability is by Clausius and Mossotti's relation. A single permittivity is a mean over directions, and the single index and the reflectance follow from the mean electronic permittivity. The principal indices are listed lowest first, and the birefringence is their spread.", "Tensors have x along a and y in the plane of a and b, and a Born tensor is that of the atom at its site's listed position, with a row for each direction of the field.", "The listed frequencies are harmonic, at Γ and transverse, with each degenerate set given once. Stability away from Γ wasn't calculated.", "The remaining notes are on the crystal's structure and ground state.", "r²SCAN puts Cu's and Ag's filled d levels too high, so such a compound's gap is typically 0.6 to 1.1 eV too narrow, and can close."], "caution": "Some of these results are doubtful; see the notes after them.", "values": {"static_permittivity": 19.0, "electronic_permittivity": 7.0, "ionic_permittivity": 12.0, "refractive_index": 2.65, "principal_refractive_indices": [2.506, 2.713, 2.713], "birefringence": 0.206, "reflectance_below_the_gap": 0.204, "electronic_polarisability_Å3_per_formula_unit": 10.4, "static_permittivity_tensor": [[21.3, 0, 0], [0, 21.3, 0], [0, 0, 14.3]], "electronic_permittivity_tensor": [[7.36, 0, 0], [0, 7.36, 0], [0, 0, 6.28]], "born_charges_e": [{"site": "Y", "mean": 4.43, "tensor": [[4.4, 0, 0], [0, 4.4, 0], [0, 0, 4.47]]}, {"site": "Cu", "mean": 0.85, "tensor": [[0.96, 0, 0], [0, 0.96, 0], [0, 0, 0.61]]}, {"site": "O", "mean": -3.09, "tensor": [[-2.95, 0, 0], [0, -2.95, 0], [0, 0, -3.37]]}, {"site": "Se", "mean": -2.18, "tensor": [[-2.42, 0, 0], [0, -2.42, 0], [0, 0, -1.71]]}], "infrared_active_frequencies_cm-1": [57, 102, 107, 159, 373, 482], "permittivity_that_each_adds": [1.08, 0.52, 5.65, 1.24, 2.56, 0.9], "other_optical_frequencies_cm-1": [73, 93, 151, 161, 181, 245, 357, 529], "highest_polar_longitudinal_frequency_cm-1": 581}, "structure": {"origin_choice": 2, "cell": {"a": 3.872, "c": 8.737}, "sites": [["Y", "2c", 0.25, 0.25, 0.3723], ["Cu", "2a", 0.75, 0.25, 0], ["O", "2b", 0.75, 0.25, 0.5], ["Se", "2c", 0.25, 0.25, 0.8185]], "relaxed_in": "r²SCAN", "starting_structure": "a calculated one from the Materials Cloud three-dimensional crystals database, as copied in the data set Massive Atomic Diversity"}, "ground_state": {"method": "r²SCAN", "program": "dft", "energy_above_hull_meV_per_atom": 13, "magnetic_order": "none"}, "notes_on_the_results": {"notes": ["The k-mesh may be coarse for the vibrations. It wasn't refined further, since a small error in their forces would change the static permittivity by under 4%.", "Of the 12.0 that the ions add to the mean permittivity, 5.65 comes from the vibration at 107 cm⁻¹ (kinetic energy 65% Se and 26% Cu), 2.56 from that at 373 cm⁻¹ (87% O and 13% Y) and 1.24 from that at 159 cm⁻¹ (58% Se and 35% Cu). The lowest vibration that adds 0.1 or more is at 57 cm⁻¹ (48% Cu and 42% Y), and adds 1.08. The polar vibrations' mean frequency, weighted by what each adds and taken over inverse squares, is 113 cm⁻¹.", "The lowest optical vibration's kinetic energy is 48% Cu and 42% Y, and the highest one's 99% O.", "The structure's symmetry forbids piezoelectricity."], "on_the_method": {"known_error": "In our tests against measurements, in r²SCAN, electronic permittivities over 5, in transition metals' compounds, were typically 16% too high (12 crystals), and static ones under 20 in those compounds were 13% off (10, mostly measured at room temperature)."}}, "run_times": {"this_property": ["r²SCAN DFPT Γ-point phonons, permittivity and Born charges with their ground state (8 atoms, 100 k-points, further k-points of its own for the field's response): 24 s on 16 vCPUs (AMD EPYC)."]}}